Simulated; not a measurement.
{"formula": "YNpCl6", "space_group": "C2", "property": "effective masses", "method": {"name": "r²SCAN+rVV10 without spin–orbit coupling or phonons, as the bare bands' conductivity masses, averaged over each edge's carriers at 300 K", "program": "The DFT code and BoltzTraP2 26.3.1"}, "notes": ["The layers lie in the ab plane.", "A carrier's mass is the harmonic mean over directions.", "The distance to the next band is the least at one k-point, among the states within 0.1 eV of the edge.", "A density-of-states mass is that of one band with both spins which would hold as many carriers.", "The moments are held in their order, which a real crystal may have lost at 300 K. Another order, even of nearly the same energy, can halve or double a heavy mass.", "Values are capped at 50 mₑ. A heavier mass is only rough, and the interpolation's noise can make it far too light.", "In reality an actinide's 5f bands are much changed by spin–orbit coupling and by correlation, which are left out, so the figures for any edge that is made of them are only a rough guide.", "Coordinates of k are in the reciprocal axes of the conventional cell.", "The remaining notes are on the crystal's structure and ground state.", "A partly filled 5f shell has several states in r²SCAN, and a calculation can end in one that is up to 0.1 eV per atom above the lowest, with another gap and another ranking of the magnetic orders.", "The ground state's moments on neptunium are the spins alone, without the orbital moments that spin–orbit coupling brings. The real moments on neptunium, and their order, may be quite different, or they may vanish.", "r²SCAN puts the filled 5f levels of neptunium too high and the empty ones too low, so the real gap may be much wider than r²SCAN's, as it was by 1.5 to 2 eV in our tests of three dioxides.", "With spin–orbit coupling a gap in r²SCAN+rVV10 is usually too narrow, so it needn't be nearer the real one than the gap without.", "r²SCAN+rVV10 can choose the wrong magnetic order, or give one to a crystal that really has none."], "caution": "Some of these results are doubtful; see the notes after them.", "values": {"electron_mass_mₑ": 23, "electron_masses_by_direction_mₑ": {"along b": 17, "at 9° from [10−1]": 21, "at 15° from [101]": 47}, "electron_mass_within_layers_mₑ": 19, "electron_density_of_states_mass_mₑ": 9.1, "effective_density_of_conduction_states_at_300_K_per_cm3": 6.9e+20, "conduction_bottom_at": "zone-boundary point k = (0, 1, 0.5)", "distance_to_the_next_conduction_band_of_its_spin_eV": 0.04, "distance_to_the_conduction_bottom_of_the_other_spin_eV": 0.66, "hole_mass_mₑ": "over 50", "hole_masses_by_direction_mₑ": {"at 11° from a": 28, "at 11° from the normal to the ab plane": "over 50", "along b": "over 50"}, "hole_mass_within_layers_mₑ": "over 50", "hole_density_of_states_mass_mₑ": 12, "effective_density_of_valence_states_at_300_K_per_cm3": 1e+21, "valence_top_at": "Γ", "distance_to_the_next_valence_band_of_its_spin_eV": 0.05, "distance_to_the_valence_top_of_the_other_spin_eV": 2.67}, "structure": {"cell": {"a": 6.962, "b": 12.316, "c": 6.273, "beta": 111.9}, "sites": [["Y", "2a", 0, 0, 0], ["Np", "2a", 0, 0.3282, 0], ["Cl", "4c", 0.2222, 0.1583, 0.2589], ["Cl", "4c", 0.2381, 0.9901, 0.7572], ["Cl", "4c", 0.2488, 0.3477, 0.7476]], "relaxed_in": "r²SCAN+rVV10", "starting_structure": "a calculated one from the Open Quantum Materials Database"}, "ground_state": {"method": "r²SCAN+rVV10", "program": "dft", "energy_above_hull_meV_per_atom": 88, "magnetic_order": "ferromagnetic", "kind_of_order_is_decided_in_this_method": false}, "notes_on_the_results": {"notes": ["Holes, whose edge lies at Γ: 27.5 mₑ at 11° from a, 74 at 11° from the normal to the ab plane and 230 along b, with a harmonic mean of 55. Within the layers the mass runs from 28.1 mₑ along a to 230 along b, with a harmonic mean of 50, or 36.0 with the heavier counted as 50. Their density-of-states mass, that of one band with both spins which would hold as many carriers as all their valleys do, is 12.0 mₑ. At the edge's own wavevector, the next band of its spin lies 0.13 eV lower. Among the states within 0.1 eV of the edge, that vertical distance falls to about 0.05 eV. The other spin's edge lies about 2.67 eV lower.", "HSE06 puts the conduction bottom at zone-boundary point k = (0, 1, 0), so the electrons' masses may differ from these.", "The gap of these bands, 1.84 eV, is well under HSE06's, 3.58, so their edges may be other states than the real ones, or have other shapes.", "The remaining notes are on the crystal's structure and ground state.", "The magnetic order is undecided, since the lowest states are too close to rank with confidence."], "on_the_method": {"known_error": "We have no test on magnets or on bands as narrow as its electrons' and holes', whose masses depend strongly on the functional, and whose real carriers often hop as small polarons."}}, "run_times": {"this_property": ["r²SCAN+rVV10 single point with band energies, 4 runs (8 atoms, 180 k-points, spin-polarised): from 2.9 min (bands at 52 k-points) to 8.4 min (bands at 76 k-points) on 16 vCPUs, summing to 20 min.", "BoltzTraP2, band interpolation and Boltzmann transport (8 atoms, 7 bands, 88 irreducible k-points): 4 s on 4 vCPUs (AMD EPYC).", "Together these used 5.2 vCPU-hours."]}}